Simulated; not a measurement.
{"formula": "CuMn2(AsO4)2", "space_group": "P-1", "property": "band gap and magnetic moments under pressure", "method": {"name": "r²SCAN+U (U = 1.7 eV on Mn), from cells of slightly less and more volume with the shape and atoms relaxed, at 0 K", "program": "dft", "known_error": "In our tests of r²SCAN on nine mostly stiff crystals without moments, the gap's dE/d ln V was on average 1.0 eV from the measured one and its dE/dP 7 meV per GPa, though a soft crystal's error per GPa can be many times that, and those tests say nothing of a magnet's slopes."}, "notes": ["The remaining notes are on the crystal's structure and ground state.", "r²SCAN+U can choose the wrong magnetic order, or give one to a crystal that really has none."], "caution": "The crystal's structure or ground state is in some doubt; see the notes after the results.", "structure": {"cell": {"a": 5.063, "b": 5.498, "c": 6.803, "alpha": 69.66, "beta": 86.63, "gamma": 69.14}, "sites": [["Cu", "1a", 0, 0, 0], ["Mn", "2i", 0.2723, 0.2435, 0.3099], ["As", "2i", 0.3705, 0.3478, 0.778], ["O", "2i", 0.1563, 0.6753, 0.6583], ["O", "2i", 0.2329, 0.2063, 0.0074], ["O", "2i", 0.3068, 0.6476, 0.1635], ["O", "2i", 0.4007, 0.152, 0.6279]], "relaxed_in": "r²SCAN+U (U = 1.7 eV on Mn)", "starting_structure": "a calculated one from the Open Quantum Materials Database"}, "values": {"gap_slope_with_pressure_meV_per_GPa": -39.7, "gap_slope_with_log_volume_eV": 2.32, "least_direct_gap_slope_with_log_volume_eV": 2.24, "log_moment_slope_with_log_volume": 0.07, "hydrostatic_bulk_modulus_GPa": 58.3}, "ground_state": {"method": "r²SCAN+U", "program": "dft", "energy_above_hull_meV_per_atom": 0, "band_gap_eV": 1.09, "magnetic_order": "antiferromagnetic"}, "notes_on_the_results": {"notes": ["With 2% less and more volume (steps of 0.02 in ln V), and the shape and atoms relaxed, in the same magnetic order, the pressure changes by +1.11 and −1.22 GPa, which is a bulk modulus of 58.3 GPa. Each 1% of volume changes a by 0.07%, b by 0.51% and c by 0.23%, and the angles too.", "The r²SCAN+U gap changes by −42 meV when squeezed and by +50 meV when stretched, so dE/d ln V is 2.32 eV and dE/dP is −39.7 meV per GPa.", "The least direct gap changes by −41 meV when squeezed and by +49 meV when stretched, so its dE/d ln V is 2.24 eV and its dE/dP is −38.4 meV per GPa.", "The integral of the spin density's size, which is 0.82 μB per atom, changes by −0.14% when squeezed and by +0.15% when stretched, so d ln m/d ln V is 0.07.", "The remaining notes are on the crystal's structure and ground state.", "The crystal has moments on Cu, which has no U, and in our tests on such compounds the gap in r²SCAN+U was typically a third of HSE06's."]}, "run_times": {"this_property": ["r²SCAN+U relaxation in a fixed cell, 11 runs (26 atoms, 140 k-points, spin-polarised): from 29 s (1 step) to 2.4 min (5 steps) on 16 vCPUs, summing to 13 min.", "r²SCAN+U single point with band energies, 3 runs (26 atoms, 140 k-points, bands at 58 k-points, spin-polarised): 35 to 46 s each on 16 vCPUs, summing to 2.0 min.", "Together these used 4.1 vCPU-hours."]}}